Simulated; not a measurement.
{"formula": "FeCr3(PO4)6", "space_group": "P1", "property": "magnetic moments under pressure", "method": {"name": "r²SCAN+U (U = 2.5 eV on Fe and 1 eV on Cr), from cells of slightly less and more volume with the shape and atoms relaxed, at 0 K", "program": "dft", "known_error": "In our tests of r²SCAN on three strongly magnetic metals, the net moment's fall with pressure was within 12% of the measured one in two of them, but three times too small in YFe₂, and in 29 crystals whose d ln m/d ln V was 1 or more, another meta-GGA found no magnetic order in half, and typically differed by a factor of two in the rest."}, "notes": ["The remaining notes are on the crystal's structure and ground state.", "r²SCAN+U can choose the wrong magnetic order, or give one to a crystal that really has none.", "With a U, an order of the d orbitals can distort a crystal far more than it really does."], "caution": "The crystal's structure or ground state is in some doubt; see the notes after the results.", "structure": {"cell": {"a": 8.216, "b": 8.237, "c": 8.579, "alpha": 61.45, "beta": 61.65, "gamma": 60.1}, "sites": [["Fe", "1a", 0, 0, 0], ["Cr", "1a", 0.2842, 0.2867, 0.1416], ["Cr", "1a", 0.5063, 0.5013, 0.4925], ["Cr", "1a", 0.7776, 0.7836, 0.6574], ["P", "1a", 0.1123, 0.6648, 0.8248], ["P", "1a", 0.1742, 0.6121, 0.3243], ["P", "1a", 0.3978, 0.1098, 0.8247], ["P", "1a", 0.6116, 0.8908, 0.3224], ["P", "1a", 0.667, 0.398, 0.8265], ["P", "1a", 0.8909, 0.1767, 0.3216], ["O", "1a", 0.0139, 0.6375, 0.5069], ["O", "1a", 0.0981, 0.16, 0.2911], ["O", "1a", 0.1172, 0.4736, 0.9871], ["O", "1a", 0.1315, 0.8225, 0.8502], ["O", "1a", 0.164, 0.456, 0.2831], ["O", "1a", 0.1701, 0.8031, 0.1629], ["O", "1a", 0.1952, 0.1333, 0.8456], ["O", "1a", 0.2662, 0.6273, 0.642], ["O", "1a", 0.38, 0.5314, 0.3463], ["O", "1a", 0.4107, 0.1269, 0.989], ["O", "1a", 0.4596, 0.0983, 0.2891], ["O", "1a", 0.4665, 0.4177, 0.9806], ["O", "1a", 0.4701, 0.2608, 0.6415], ["O", "1a", 0.53, 0.7454, 0.3455], ["O", "1a", 0.5456, 0.9027, 0.813], ["O", "1a", 0.6343, 0.4669, 0.6386], ["O", "1a", 0.6434, 0.8355, 0.5089], ["O", "1a", 0.7385, 0.5456, 0.8112], ["O", "1a", 0.7443, 0.3818, 0.3438], ["O", "1a", 0.8083, 0.8611, 0.1696], ["O", "1a", 0.8171, 0.1912, 0.8548], ["O", "1a", 0.8344, 0.0187, 0.5038], ["O", "1a", 0.8707, 0.1695, 0.1591], ["O", "1a", 0.9089, 0.7426, 0.7975]], "relaxed_in": "r²SCAN+U (U = 2.5 eV on Fe and 1 eV on Cr)", "starting_structure": "a calculated one from the Alexandria database"}, "values": {"log_moment_slope_with_log_volume": 0.35, "hydrostatic_bulk_modulus_GPa": 59.3}, "ground_state": {"method": "r²SCAN+U", "program": "dft", "energy_above_hull_meV_per_atom": 94, "magnetic_order": "ferromagnetic"}, "notes_on_the_results": {"notes": ["With 2% less and more volume (steps of 0.02 in ln V), and the shape and atoms relaxed, in the same magnetic order, the pressure changes by +1.23 and −1.14 GPa, which is a bulk modulus of 59.3 GPa. Each 1% of volume changes a by 0.31%, b by 0.33% and c by 0.31%, and the angles too.", "The integral of the spin density's size, which is 0.36 μB per atom, changes by −0.51% when squeezed and by +0.90% when stretched, so d ln m/d ln V is 0.35. The net moment doesn't change.", "The remaining notes are on the crystal's structure and ground state.", "The crystal's relaxation began in space group R3 with 34 atoms in the primitive cell, and didn't keep that symmetry.", "The crystal comes out as a metal with its U, which suits insulators: a U favours moments, and an order of charges or orbitals that would open a gap can be missed."]}, "run_times": {"this_property": ["r²SCAN+U relaxation in a fixed cell, 9 runs (34 atoms, 6×6×6 k-mesh, spin-polarised): from 4.3 min (1 step) to 15 min (8 steps) on 16 vCPUs (AMD EPYC), summing to 81 min."]}}